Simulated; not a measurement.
{"material": "Hf₂Pd on 6H-SiC(0001)", "family": "contacts to silicon carbide", "design": {"semiconductor": "6H-SiC", "face": "(0001)", "contact": "Hf2Pd"}, "name": "Hf₂Pd on 6H-SiC(0001)", "semiconductor": "6H-SiC", "semiconductor_face": "(0001)", "contact": "Hf2Pd", "contact_structure": "relaxed from COD 1522586", "contact_space_group": "I4/mmm", "spin": "none, so any magnetic order is left out", "terminating_element": null, "segregated_element": null, "method": "Periodic cells of alternating semiconductor and contact, each with two interfaces and its own orientation of the contact, which takes the strain. The learned potential PET-MAD chose each cell's endings and arrangement. Our DFT code then relaxed all but the semiconductor's middle in r²SCAN (PAW, 480 eV). A barrier joins r²SCAN's Fermi level to the bulk's HSE06 band edges through the electrostatic potential in that middle, with spin–orbit coupling in the valence edge. It is the named face's, and the interface energy is the mean of that face's and the opposite one's. The interface energy is against the bulk semiconductor and the strained contact, whose strain energy is the learned potential's, at the chemical potentials given, and against the pure element for any added atoms. A relaxation has settled once its forces are under 0.12 eV/Å and the next step promises under 0.03 eV, or once they are under 0.35 eV/Å and two steps have gained under 0.03 eV.", "check_against_measurements": {"summary": "This method failed its comparison with measurements on such contacts. Against 8 published barriers of cleanly laid or reacted contacts on bare 6H-SiC, it was 0.39 eV off (root mean square), and 0.18 eV too high on average. Seven more, on oxygen-covered 3C-SiC, were 0.71 eV too low. Over all 15, the difference between two contacts was 0.51 eV off, which is worse than the 0.41 eV of predicting none, and had the right sign in only 12 of 23 pairs that differ by 0.2 eV or more. Most compounds, and interface energies, are unchecked. The calculated gaps are 0.11 to 0.14 eV under the measured ones in Hara's thesis (Kyoto University). So these values are this method's, and aren't known to be a real contact's.", "properties": {}}, "notes": ["with one cell, the barrier is that of the arrangement found, and another search could give a different one", "on this polar face the barrier is rough, as the potential's slope in the semiconductor's middle is followed in a straight line to the face", "every interface is clean and at 0 K; the search lets the outer 3 to 4 Å of each crystal mix, which for a reactive metal can take up most or all of the contact, as that may be only 11 Å thick", "the search is short and can miss the lowest arrangement, and the barriers have no image lowering or band bending", "the k-mesh is shifted to leave out the zone's centre, so states at a band's very edge aren't sampled; a negative barrier means that the Fermi level lies in the band, and its size is rough", "VASP supplied the band edges' small steps from the k-mesh to the true extrema, and the spin–orbit shift", "the search could add or remove outer atoms, so the element that meets the contact needn't be the one that usually ends this face"], "electron_barrier_eV": 0.63, "hole_barrier_eV": 2.28, "hse06_band_gap_eV": 2.91, "interface_energy_J_per_m2": 1.25, "values_are": "means over the cells", "cells_without_a_result": 0, "barrier_standard_error_eV": 0.27, "barrier_standard_error_is": "from the 0.27 eV by which such a contact's cells usually scatter", "chemical_potentials_against_the_elements_eV": {"Si": -0.36, "C": -0.36, "Hf": -0.39, "Pd": -0.78}, "cells": [{"contact_face": "(101)", "contact_strains_percent": [-5.7, -5.9], "area_angstrom2": 65.6, "formula": "C72Hf32Pd12Si72", "electron_barrier_eV": 0.63, "hole_barrier_eV": 2.28, "interface_energy_J_per_m2": 1.25, "rough_electron_barrier_at_the_opposite_face_eV": 0.4, "k_mesh": [4, 4, 1], "largest_force_eV_per_angstrom": 0.087, "relaxation_settled": true, "thickest_mixed_layer_angstrom": 0.0, "contact_atoms": 44, "contact_atoms_over_3.6_angstrom_from_the_semiconductors": 28, "structure_from_the_learned_potential": {"lattice_angstrom": [[6.153, 0.0, 0.0], [0.0, 10.658, 0.0], [3.023, 5.178, 35.13]], "species": ["Pd", "Pd", "Pd", "Pd", "Hf", "Hf", "Hf", "Hf", "Hf", "Hf", "Hf", "Hf", "C", "C", "C", "C", "C", "C", "C", "C", "Si", "Si", "Si", "Si", "Si", "Si", "Si", "Si", "C", "C", "C", "C", "C", "C", "C", "C", "Si", "Si", "Si", "Si", "Si", "Si", "Si", "Si", "C", "C", "C", "C", "C", "C", "C", "C", "Si", "Si", "Si", "Si", "Si", "Si", "Si", "Si", "C", "C", "C", "C", "C", "C", "C", "C", "Si", "Si", "Si", "Si", "Si", "Si", "Si", "Si", "C", "C", "C", "C", "C", "C", "C", "C", "Si", "Si", "Si", "Si", "Si", "Si", "Si", "Si", "C", "C", "C", "C", "C", "C", "C", "C", "Si", "Si", "Si", "Si", "Si", "Si", "Si", "Si", "C", "C", "C", "C", "C", "C", "C", "C", "Si", "Si", "Si", "Si", "Si", "Si", "Si", "Si", "C", "C", "C", "C", "C", "C", "C", "C", "Si", "Si", "Si", "Si", "Si", "Si", "Si", "Si", "C", "C", "C", "C", "C", "C", "C", "C", "Si", "Si", "Si", "Si", "Si", "Si", "Si", "Si", "Hf", "Hf", "Hf", "Hf", "Hf", "Hf", "Hf", "Hf", "Pd", "Pd", "Pd", "Pd", "Hf", "Hf", "Hf", "Hf", "Hf", "Hf", "Hf", "Hf", "Pd", "Pd", "Pd", "Pd", "Hf", "Hf", "Hf", "Hf", "Hf", "Hf", "Hf", "Hf"], "cartesian_positions_angstrom": [[0.759, 3.898, -14.269], [3.836, 3.898, -14.269], [5.474, 9.218, -14.26], [2.397, 9.218, -14.26], [6.059, 5.364, -12.204], [2.982, 5.364, -12.204], [0.094, 0.03, -12.185], [3.17, 0.03, -12.185], [1.513, 7.958, -12.055], [4.59, 7.958, -12.055], [4.635, 2.625, -12.053], [1.558, 2.625, -12.053], [0.0, 3.558, -10.395], [3.077, 3.558, -10.395], [3.076, 8.885, -10.392], [6.152, 8.885, -10.392], [1.516, 6.211, -10.388], [4.592, 6.211, -10.388], [4.636, 0.882, -10.383], [1.56, 0.882, -10.383], [4.608, 4.447, -9.747], [1.531, 4.447, -9.747], [1.545, 9.773, -9.744], [4.622, 9.773, -9.744], [6.14, 7.097, -9.738], [3.064, 7.097, -9.738], [0.011, 1.769, -9.736], [3.088, 1.769, -9.736], [6.148, 7.104, -7.866], [4.615, 4.439, -7.869], [1.539, 4.44, -7.869], [0.004, 1.776, -7.865], [3.071, 7.105, -7.866], [3.081, 1.777, -7.865], [4.614, 9.769, -7.867], [1.537, 9.769, -7.867], [4.611, 7.994, -7.226], [4.618, 2.665, -7.226], [-0.001, 5.326, -7.227], [1.534, 7.994, -7.226], [1.541, 2.666, -7.226], [3.076, 5.326, -7.226], [3.076, -0.002, -7.225], [-0.0, -0.002, -7.225], [-0.001, -0.0, -5.348], [3.076, -0.0, -5.348], [1.539, 2.665, -5.348], [-0.001, 5.329, -5.348], [4.615, 2.664, -5.348], [3.076, 5.328, -5.348], [1.536, 7.993, -5.348], [4.612, 7.993, -5.348], [4.614, 9.769, -4.714], [1.537, 9.77, -4.714], [6.154, 1.776, -4.714], [4.615, 4.441, -4.714], [3.077, 1.776, -4.714], [1.538, 4.441, -4.714], [6.152, 7.105, -4.714], [3.075, 7.105, -4.714], [4.615, 9.77, -2.831], [1.538, 9.77, -2.831], [6.153, 1.776, -2.831], [4.615, 4.441, -2.831], [3.077, 1.776, -2.831], [1.538, 4.441, -2.831], [6.153, 7.105, -2.831], [3.077, 7.105, -2.831], [3.077, 8.882, -2.204], [6.153, 8.882, -2.204], [4.615, 0.888, -2.204], [3.077, 3.553, -2.204], [1.538, 0.888, -2.204], [6.153, 3.553, -2.204], [4.615, 6.217, -2.204], [1.538, 6.217, -2.204], [3.077, 8.882, -0.317], [6.153, 8.882, -0.317], [4.615, 0.888, -0.317], [3.077, 3.553, -0.317], [1.538, 0.888, -0.317], [6.153, 3.553, -0.317], [4.615, 6.217, -0.317], [1.538, 6.217, -0.317], [0.0, 0.0, 0.314], [3.077, 0.0, 0.314], [1.538, 2.664, 0.314], [0.0, 5.329, 0.314], [4.615, 2.664, 0.314], [3.077, 5.329, 0.314], [1.538, 7.993, 0.314], [4.615, 7.993, 0.314], [0.0, 0.0, 2.206], [3.077, 0.0, 2.206], [1.538, 2.664, 2.206], [0.0, 5.329, 2.206], [4.615, 2.664, 2.206], [3.077, 5.329, 2.206], [1.538, 7.993, 2.206], [4.615, 7.993, 2.206], [3.077, 8.882, 2.831], [6.153, 8.882, 2.831], [4.615, 0.888, 2.831], [3.077, 3.553, 2.831], [1.538, 0.888, 2.831], [6.153, 3.553, 2.831], [4.615, 6.217, 2.831], [1.538, 6.217, 2.831], [3.078, 8.881, 4.725], [6.155, 8.881, 4.725], [4.615, 0.889, 4.727], [3.075, 3.553, 4.725], [1.538, 0.889, 4.727], [6.152, 3.553, 4.725], [4.616, 6.218, 4.727], [1.539, 6.218, 4.727], [4.617, 9.769, 5.342], [1.54, 9.769, 5.343], [6.153, 1.778, 5.346], [4.613, 4.44, 5.343], [3.076, 1.777, 5.346], [1.536, 4.44, 5.343], [6.154, 7.106, 5.346], [3.078, 7.106, 5.346], [1.532, 4.441, 7.243], [1.545, 9.77, 7.242], [4.622, 9.77, 7.242], [4.608, 4.441, 7.242], [0.002, 7.109, 7.248], [3.074, 1.779, 7.248], [3.079, 7.109, 7.248], [-0.002, 1.779, 7.247], [0.008, 10.658, 7.857], [3.069, 5.33, 7.857], [3.085, 10.658, 7.857], [6.145, 5.33, 7.857], [4.611, 2.667, 7.869], [1.542, 7.997, 7.87], [1.534, 2.667, 7.869], [4.619, 7.997, 7.87], [0.017, 10.655, 9.761], [3.053, 5.326, 9.761], [3.094, 10.655, 9.761], [6.129, 5.326, 9.761], [4.603, 2.666, 9.78], [1.526, 2.666, 9.78], [1.546, 7.996, 9.782], [4.622, 7.996, 9.782], [6.143, 1.763, 10.366], [3.067, 1.763, 10.366], [3.084, 7.093, 10.366], [0.007, 7.093, 10.366], [1.511, 4.452, 10.374], [4.587, 4.452, 10.374], [1.561, 9.782, 10.376], [4.638, 9.782, 10.376], [4.592, 2.699, 12.454], [1.516, 2.699, 12.454], [1.567, 8.027, 12.453], [4.643, 8.027, 12.453], [6.057, 5.296, 12.569], [2.98, 5.296, 12.569], [3.178, 10.624, 12.577], [0.101, 10.624, 12.577], [0.718, 6.746, 14.669], [3.794, 6.746, 14.669], [2.337, 1.416, 14.67], [5.413, 1.416, 14.67], [2.306, 9.017, 15.391], [3.82, 3.689, 15.386], [5.382, 9.017, 15.391], [0.743, 3.689, 15.386], [2.289, 5.911, 16.725], [3.84, 0.585, 16.723], [5.366, 5.911, 16.725], [0.764, 0.585, 16.723], [2.287, 2.585, 17.79], [3.837, 7.904, 17.802], [5.363, 2.585, 17.79], [0.76, 7.904, 17.802], [2.286, 9.913, 18.811], [3.839, 4.586, 18.819], [5.363, 9.913, 18.811], [0.762, 4.586, 18.819], [2.303, 6.804, 20.192], [3.823, 1.472, 20.177], [5.38, 6.804, 20.192], [0.746, 1.472, 20.177]]}, "structure_relaxed_in_r2scan": {"lattice_angstrom": [[6.153, 0.0, 0.0], [0.0, 10.658, 0.0], [3.026, 5.181, 35.199]], "species": ["Pd", "Pd", "Pd", "Pd", "Hf", "Hf", "Hf", "Hf", "Hf", "Hf", "Hf", "Hf", "C", "C", "C", "C", "C", "C", "C", "C", "Si", "Si", "Si", "Si", "Si", "Si", "Si", "Si", "C", "C", "C", "C", "C", "C", "C", "C", "Si", "Si", "Si", "Si", "Si", "Si", "Si", "Si", "C", "C", "C", "C", "C", "C", "C", "C", "Si", "Si", "Si", "Si", "Si", "Si", "Si", "Si", "C", "C", "C", "C", "C", "C", "C", "C", "Si", "Si", "Si", "Si", "Si", "Si", "Si", "Si", "C", "C", "C", "C", "C", "C", "C", "C", "Si", "Si", "Si", "Si", "Si", "Si", "Si", "Si", "C", "C", "C", "C", "C", "C", "C", "C", "Si", "Si", "Si", "Si", "Si", "Si", "Si", "Si", "C", "C", "C", "C", "C", "C", "C", "C", "Si", "Si", "Si", "Si", "Si", "Si", "Si", "Si", "C", "C", "C", "C", "C", "C", "C", "C", "Si", "Si", "Si", "Si", "Si", "Si", "Si", "Si", "C", "C", "C", "C", "C", "C", "C", "C", "Si", "Si", "Si", "Si", "Si", "Si", "Si", "Si", "Hf", "Hf", "Hf", "Hf", "Hf", "Hf", "Hf", "Hf", "Pd", "Pd", "Pd", "Pd", "Hf", "Hf", "Hf", "Hf", "Hf", "Hf", "Hf", "Hf", "Pd", "Pd", "Pd", "Pd", "Hf", "Hf", "Hf", "Hf", "Hf", "Hf", "Hf", "Hf"], "cartesian_positions_angstrom": [[0.703, 3.839, -14.27], [3.78, 3.839, -14.27], [5.523, 9.16, -14.267], [2.446, 9.16, -14.267], [6.071, 5.366, -12.189], [2.995, 5.366, -12.189], [0.078, 0.03, -12.17], [3.155, 0.03, -12.17], [1.502, 7.943, -12.061], [4.579, 7.943, -12.061], [4.651, 2.609, -12.06], [1.574, 2.609, -12.06], [0.001, 3.563, -10.399], [3.078, 3.563, -10.399], [3.075, 8.891, -10.395], [6.152, 8.891, -10.395], [1.514, 6.208, -10.394], [4.591, 6.208, -10.394], [4.638, 0.88, -10.388], [1.561, 0.88, -10.388], [4.608, 4.444, -9.755], [1.532, 4.444, -9.755], [1.544, 9.772, -9.752], [4.621, 9.772, -9.752], [6.137, 7.099, -9.759], [3.061, 7.099, -9.759], [0.015, 1.772, -9.756], [3.092, 1.772, -9.756], [6.148, 7.108, -7.872], [4.616, 4.444, -7.869], [1.539, 4.444, -7.869], [0.007, 1.78, -7.87], [3.071, 7.108, -7.872], [3.083, 1.78, -7.87], [4.615, 9.773, -7.867], [1.538, 9.773, -7.867], [4.611, 7.997, -7.238], [4.62, 2.67, -7.237], [-0.0, 5.332, -7.236], [1.534, 7.998, -7.238], [1.544, 2.67, -7.237], [3.076, 5.331, -7.236], [3.078, 0.003, -7.235], [0.001, 0.004, -7.235], [-0.001, 0.004, -5.345], [3.075, 0.004, -5.345], [1.539, 2.668, -5.346], [-0.001, 5.333, -5.345], [4.616, 2.668, -5.346], [3.076, 5.333, -5.346], [1.536, 7.997, -5.346], [4.612, 7.997, -5.346], [4.614, 9.772, -4.717], [1.537, 9.772, -4.717], [6.154, 1.779, -4.717], [4.614, 4.444, -4.717], [3.077, 1.779, -4.717], [1.538, 4.443, -4.717], [6.151, 7.108, -4.717], [3.075, 7.108, -4.717], [4.615, 9.77, -2.831], [1.538, 9.77, -2.831], [6.153, 1.776, -2.831], [4.615, 4.441, -2.831], [3.077, 1.776, -2.831], [1.538, 4.441, -2.831], [6.153, 7.105, -2.831], [3.077, 7.105, -2.831], [3.077, 8.882, -2.204], [6.153, 8.882, -2.204], [4.615, 0.888, -2.204], [3.077, 3.553, -2.204], [1.538, 0.888, -2.204], [6.153, 3.553, -2.204], [4.615, 6.217, -2.204], [1.538, 6.217, -2.204], [3.077, 8.882, -0.317], [6.153, 8.882, -0.317], [4.615, 0.888, -0.317], [3.077, 3.553, -0.317], [1.538, 0.888, -0.317], [6.153, 3.553, -0.317], [4.615, 6.217, -0.317], [1.538, 6.217, -0.317], [0.0, 0.0, 0.314], [3.077, 0.0, 0.314], [1.538, 2.664, 0.314], [0.0, 5.329, 0.314], [4.615, 2.664, 0.314], [3.077, 5.329, 0.314], [1.538, 7.993, 0.314], [4.615, 7.993, 0.314], [0.0, 0.0, 2.206], [3.077, 0.0, 2.206], [1.538, 2.664, 2.206], [0.0, 5.329, 2.206], [4.615, 2.664, 2.206], [3.077, 5.329, 2.206], [1.538, 7.993, 2.206], [4.615, 7.993, 2.206], [3.077, 8.882, 2.831], [6.153, 8.882, 2.831], [4.615, 0.888, 2.831], [3.077, 3.553, 2.831], [1.538, 0.888, 2.831], [6.153, 3.553, 2.831], [4.615, 6.217, 2.831], [1.538, 6.217, 2.831], [3.079, 8.882, 4.717], [6.156, 8.882, 4.717], [4.613, 0.89, 4.722], [3.074, 3.554, 4.717], [1.537, 0.889, 4.722], [6.151, 3.554, 4.717], [4.616, 6.218, 4.722], [1.54, 6.218, 4.722], [4.618, 9.77, 5.343], [1.541, 9.77, 5.344], [6.151, 1.781, 5.348], [4.612, 4.441, 5.345], [3.074, 1.781, 5.348], [1.535, 4.441, 5.345], [6.155, 7.109, 5.348], [3.079, 7.109, 5.348], [1.53, 4.44, 7.235], [1.546, 9.77, 7.233], [4.623, 9.77, 7.232], [4.607, 4.44, 7.235], [0.005, 7.113, 7.24], [3.072, 1.783, 7.24], [3.082, 7.113, 7.241], [-0.005, 1.783, 7.24], [0.009, 10.662, 7.853], [3.067, 5.334, 7.854], [3.086, 10.662, 7.853], [6.144, 5.334, 7.854], [4.608, 2.668, 7.88], [1.545, 7.999, 7.881], [1.531, 2.668, 7.88], [4.622, 8.0, 7.88], [0.023, 10.665, 9.732], [3.054, 5.337, 9.735], [3.1, 10.665, 9.732], [6.13, 5.337, 9.735], [4.596, 2.67, 9.782], [1.519, 2.67, 9.782], [1.559, 8.003, 9.782], [4.636, 8.003, 9.782], [6.135, 1.756, 10.396], [3.058, 1.756, 10.396], [3.097, 7.09, 10.394], [0.02, 7.09, 10.394], [1.508, 4.468, 10.392], [4.584, 4.468, 10.392], [1.569, 9.802, 10.398], [4.646, 9.802, 10.398], [4.568, 2.721, 12.435], [1.491, 2.721, 12.435], [1.588, 8.049, 12.436], [4.664, 8.049, 12.436], [6.027, 5.276, 12.644], [2.95, 5.276, 12.644], [3.21, 10.603, 12.675], [0.134, 10.603, 12.675], [0.705, 6.792, 14.681], [3.782, 6.792, 14.681], [2.337, 1.472, 14.691], [5.413, 1.472, 14.691], [2.253, 9.041, 15.39], [3.871, 3.726, 15.382], [5.33, 9.041, 15.39], [0.794, 3.726, 15.382], [2.301, 5.909, 16.761], [3.823, 0.571, 16.754], [5.378, 5.909, 16.761], [0.746, 0.571, 16.754], [2.312, 2.565, 17.767], [3.812, 7.884, 17.802], [5.388, 2.565, 17.767], [0.736, 7.884, 17.802], [2.292, 9.863, 18.828], [3.832, 4.531, 18.828], [5.369, 9.863, 18.828], [0.756, 4.531, 18.828], [2.256, 6.742, 20.219], [3.87, 1.42, 20.202], [5.332, 6.742, 20.219], [0.794, 1.42, 20.202]]}}], "notes_on_the_results": {"notes": ["the chemical potentials given are in the middle of the range that the two crystals allow; the search could add or remove atoms at those, as if from a reservoir, and the interface energy includes what that gained; had the two crystals been their only source, with pure elements left over, the same cells would give about 1.6 J/m², or less if those elements reacted in turn"]}, "run_times": ["structure search with the learned potential PET-MAD (188 atoms): 885 s on 16 vCPUs (AMD EPYC).", "r²SCAN relaxation in our DFT code (188 atoms): 198 s on 16 vCPUs (AMD EPYC).", "r²SCAN single point in our DFT code (188 atoms): 1,110 s on 16 vCPUs (AMD EPYC)."]}